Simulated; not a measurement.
{"formula": "K3BAs2", "space_group": "C2/c", "property": "point defect", "of": {"defect": "Si on B's site"}, "method": {"name": "HSE06 supercell at one k-point, with the atoms held where r²SCAN+rVV10 left them after a search in PBEsol, and corrected for its size", "program": "VASP 6.6.1, with our DFT code for the band gap and the permittivities, and pydefect 0.10.1 for the correction"}, "notes": ["Charges from +1 to −3 were calculated, in a supercell of 48 atoms whose images lie 10.5 Å apart. There, at one mean-value k-point, away from Γ, VASP relaxed 17 defect structures with PBEsol, and then, with r²SCAN+rVV10, the best at each charge that the defect held. A relaxation stops, often at its first step in the second functional, once it is predicted to gain under 4 meV more in the first or 8 meV in the second, and that gain is counted. One that runs out of steps may have up to 50 meV left. The size correction (after Kumagai and Oba) uses a static permittivity of 6.6 to 11.4 by axis.", "Only the nearest neighbours are listed, so longer bonds may be left out.", "The remaining notes are on the crystal's structure and ground state.", "The gap in r²SCAN+rVV10 is typically 20 to 30% too narrow, by our tests."], "values": {"host_band_gap_eV": 2.1, "stable_charges": [1, 0, -1], "transition_levels": [{"charges": "+1/0", "above_valence_band_eV": 0.51, "below_conduction_band_eV": 1.59}, {"charges": "0/-1", "above_valence_band_eV": 1.27, "below_conduction_band_eV": 0.84}]}, "structure": {"cell": {"a": 9.483, "b": 8.987, "c": 9.194, "beta": 111.88}, "sites": [["K", "4e", 0, 0.1475, 0.25], ["K", "8f", 0.2025, 0.4467, 0.982], ["B", "4e", 0, 0.7838, 0.25], ["As", "8f", 0.1324, 0.2214, 0.6424]], "relaxed_in": "r²SCAN+rVV10", "starting_structure": "a calculated one from the Materials Project"}, "ground_state": {"method": "r²SCAN+rVV10", "program": "our DFT code", "energy_above_hull_meV_per_atom": 0, "magnetic_order": "none"}, "notes_on_the_results": {"notes": ["VASP then ran HSE06 on three of the defect's structures and on the perfect cell, with the atoms held. Those are the states that were stable in r²SCAN or might become so, and the hybrid hasn't tested any other charge. The valence-band top is the perfect cell's highest level, moved by r²SCAN's step from its k-point to the true top, and the gap of 2.1 eV is HSE06's by our DFT code.", "As the Fermi level rises through the gap, the defect's charge goes from +1 to 0, then −1. (+1/0) lies 0.51 eV above the valence-band top and 1.59 eV below the conduction-band bottom. (0/−1) lies 1.27 eV above the valence-band top and 0.84 eV below the conduction-band bottom.", "Counting from the valence-band top, the study from r²SCAN+rVV10's energies, in the same gap, has (+1/0) at 0.43 eV; (0/−1) at 1.28 eV.", "At a charge of +1, it has 2 As at 2.11 Å, where B had 2 As at 1.87 Å. At a charge of 0, with one unpaired electron and 73% of the atoms' spin on two As and one Si, it has 2 As at 2.21 Å, where B had 2 As at 1.87 Å, and lies 0.5 Å off the site. At a charge of −1, it has 2 As at 2.28 Å, where B had 2 As at 1.87 Å, and lies 0.8 Å off the site, and one K atom has moved 0.7 Å away from the defect's site."], "on_the_method": {"known_error": "Twenty donors' levels were 0.13 eV from measured ones on average, but the eight deeper than 0.1 eV were 0.3 off and the worst 1.2."}}, "run_times": {"this_property": ["Our DFT code, r²SCAN single point, 2 runs (12 atoms): 8 s (32 k-points) and 21 s (128 k-points) on 4 vCPUs (AMD EPYC).", "Our DFT code, r²SCAN single point with band energies (12 atoms, 32 k-points, bands at 72 k-points): 10 s on 16 vCPUs (AMD EPYC).", "Our DFT code, r²SCAN single point with band energies, 2 runs (12 atoms, 32 k-points): 11 s (bands at 15 k-points) and 15 s (bands at 21 k-points) on 4 vCPUs (AMD EPYC).", "Our DFT code, HSE06 single point with band energies (12 atoms, 45 k-points, bands at 4 k-points): 2.8 min on 16 vCPUs (AMD EPYC).", "Our DFT code, r²SCAN single point with band energies (12 atoms, 75 k-points, bands at 4 k-points): 11 s on 4 vCPUs (AMD EPYC).", "Our DFT code, r²SCAN DFPT Γ-point phonons, permittivity and Born charges with their ground state (12 atoms, 45 k-points, further k-points of its own for the field's response): 36 s on 16 vCPUs (AMD EPYC).", "pydefect, finite-size charge corrections, 20 runs: 2 to 3 s each on 4 vCPUs (AMD EPYC), summing to 46 s.", "Its runs, timed or not, include those on the perfect crystal, and the semilocal search for the defect's structures."]}}